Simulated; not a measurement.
{"material": "amorphous Nb₅₈Ti₂₇Ga₁₅ oxide", "nominal_atomic_percent": {"Ga": 4.67, "Nb": 18.04, "O": 68.9, "Ti": 8.4}, "how_its_cells_were_made": "The learned potential PET-MAD-S 1.6 cooled 6 melts of about 100 atoms (starting temperature 3400 to 3900 K) at 75 to 87 K/ps, with its pressure corrected to DFT's, to 45% of their starting temperature, and then to 300 K in a few ps. VASP, in r²SCAN+rVV10 without spin, then relaxed each glass's atoms and volume at 0 K. Springs kept the hot anions from pairing. So fast a quench leaves more disorder than a real glass has, and the composition may really crystallise or unmix.", "cell": "Number 5 of 6. One cell's values scatter about the glass's.", "atoms_in_the_cell": {"Ga": 5, "Nb": 19, "O": 71, "Ti": 8}, "structure": {"method": "A learned potential's quench, last relaxed in r²SCAN+rVV10 by our DFT code.", "cubic_cell_side_angstrom": 10.971, "positions_angstrom": {"Ga": [[7.68, 1.65, 3.89], [4.1, 3.88, 5.03], [10.9, 4.07, 0.98], [5.3, 8.03, 3.69], [2.44, 3.99, 9.86]], "Nb": [[6.33, 8.48, 0.7], [2.18, 6.22, 3.4], [9.63, 5.98, 5.2], [8.6, 0.31, 1.46], [4.33, 0.65, 3.59], [0.8, 0.27, 4.97], [3.91, 7.02, 9.24], [8.84, 9.24, 4.21], [9.33, 10.86, 7.81], [0.34, 5.46, 8.33], [2.18, 9.87, 7.64], [8.34, 6.17, 1.87], [7.49, 2.94, 0.2], [8.49, 7.67, 9.29], [6.18, 10.05, 5.8], [8.25, 3.43, 6.92], [0.56, 3.51, 4.43], [4.18, 4.4, 1.13], [3.37, 9.77, 0.81]], "O": [[2.73, 8.25, 10.82], [7.38, 6.74, 8.28], [5.42, 5.03, 5.47], [7.54, 4.68, 1.13], [6.2, 0.6, 4.08], [8.1, 5.34, 6.37], [3.77, 5.27, 10.32], [4.75, 6.27, 7.82], [7.55, 0.33, 8.3], [7.99, 2.16, 2.15], [5.02, 4.7, 2.62], [2.4, 4.49, 4.56], [2.92, 0.2, 10.51], [6.44, 3.25, 7.5], [8.14, 10.34, 5.93], [0.61, 3.48, 2.57], [10.04, 5.62, 1.46], [2.57, 5.45, 1.77], [9.31, 7.83, 5.44], [10.77, 1.65, 4.2], [4.24, 0.63, 1.71], [0.83, 9.39, 8.94], [0.25, 5.6, 4.16], [1.89, 6.66, 9.04], [7.38, 9.16, 9.95], [10.29, 10.65, 1.3], [0.78, 4.52, 10.39], [8.03, 7.28, 0.24], [7.02, 9.07, 4.05], [0.02, 8.24, 0.56], [8.43, 5.79, 3.74], [9.35, 8.24, 2.7], [9.2, 9.0, 8.14], [1.87, 4.34, 7.97], [9.93, 4.19, 8.26], [1.91, 9.95, 1.91], [2.51, 0.45, 4.24], [7.95, 3.25, 9.46], [7.43, 9.84, 1.5], [5.19, 9.89, 10.74], [0.85, 2.2, 8.88], [1.17, 7.69, 2.96], [5.33, 7.33, 10.41], [9.9, 0.54, 9.45], [3.82, 3.02, 6.66], [7.61, 1.03, 10.94], [9.33, 1.96, 7.46], [10.31, 6.87, 9.42], [5.27, 1.07, 9.31], [3.5, 8.71, 8.3], [2.96, 2.95, 0.63], [4.71, 8.87, 1.96], [5.93, 7.68, 5.59], [3.74, 7.0, 3.9], [9.75, 2.81, 0.21], [3.52, 2.64, 9.13], [10.87, 9.89, 4.03], [6.5, 7.25, 2.26], [4.63, 9.77, 4.6], [5.89, 9.41, 7.57], [10.97, 6.25, 6.75], [10.02, 3.95, 5.52], [1.87, 9.42, 5.96], [8.71, 0.16, 3.45], [7.78, 2.68, 5.32], [0.03, 0.02, 6.74], [1.39, 2.36, 5.86], [5.51, 3.02, 0.34], [5.47, 0.76, 6.5], [2.82, 0.65, 7.54], [4.3, 2.44, 3.91]], "Ti": [[6.18, 6.2, 6.54], [6.22, 10.38, 9.09], [10.09, 2.42, 9.32], [0.95, 7.99, 10.04], [0.21, 9.08, 2.14], [2.12, 2.42, 7.51], [5.07, 2.08, 7.67], [4.05, 1.58, 10.71]]}}, "density": {"method": "The volume that VASP's r²SCAN+rVV10 gave after the learned potential's quench.", "known_error": "It was 4% from the measured density (root mean square) in 45 oxide glasses and dense films.", "g_per_cm3": 4.57}, "thermal_conductivity": {"method": "Calculated by the harmonic theory of Allen and Feldman, in r²SCAN+rVV10 without spin, by our plane-wave PAW DFT code. That relaxed the cell's atoms again at its volume, to 0.003 eV/Å, and found its force constants by perturbation theory, at 500 eV and Γ. They were interpolated to 4×4×4 wavevectors, with the long-ranged forces of the Born charges. A mode's diffusivity sums its couplings to the others by the heat flux, and we gave that sum's delta function a Gaussian's standard deviation of 1.1 meV, which is four spacings of the lower half of the modes. The modes have Bose–Einstein statistics, and the structure is frozen at every temperature. Anharmonicity, the long free paths of sound waves, any electrons' heat and a film's interfaces are left out.", "known_error": "It usually reads low, and it failed its check on films. For about 55 bulk oxide glasses at room temperature, it gave a median 0.8 of the measured value, and 0.65 to 1.1 for eight in ten. About a quarter of those were measured as diffusivities, which we multiplied by our own heat capacities. For 19 oxide and nitride films the median was 0.8 too, but that range was 0.5 to 1.6, and it predicted the changes between one laboratory's films no better than assuming none. In–Zn and In–Ga–Zn oxides read 0.45 to 0.75, and no oxide of Hf or Zr could be checked. Other temperatures are nearly unchecked, and the cold values can be much lower still, as Si₃N₄'s was at 100 K.", "cautions": ["Some of these results are doubtful; see the notes after them."], "at_300_k_w_per_m_k": 0.925, "along_x_y_and_z_at_300_k_w_per_m_k": [0.949, 0.915, 0.909], "by_temperature_w_per_m_k": {"100 K": 0.458, "150 K": 0.636, "200 K": 0.763, "250 K": 0.856, "300 K": 0.925, "400 K": 1.01, "500 K": 1.07, "600 K": 1.1}, "notes_on_the_results": {"cautions": ["In this cell, some interpolated modes away from Γ are imaginary, and are left out."]}}, "dielectric_response": {"method": "Perturbation theory in r²SCAN+rVV10 by our DFT code, on a shifted 2×2×2 mesh, with the ions' part from the harmonic modes at Γ. One soft mode can dominate that part in a cell.", "known_error": "These weren't themselves checked against measurements. In 356 oxide cells both constants were a median 2% above those of a method in VASP, whose static constant erred by about 25% against measured oxides. That one was 1.6 to 1.8 times too high for five of nine films with much La or Zr, and only 0.4 to 0.6 of the four highest measured constants, those of Nb₂O₅, SrTa₂O₆, LaLuO₃ and a bismuth borate.", "electronic_dielectric_constant": 4.85, "static_dielectric_constant": 28.9, "mean_born_charges_e": {"Ga": 3.61, "Nb": 6.25, "O": -2.53, "Ti": 5.39}}, "run_times": ["r²SCAN+rVV10 relaxation, perturbation theory with a field and Allen–Feldman sums in our DFT code (103 atoms): 736 s on 16 vCPUs (AMD EPYC)."]}